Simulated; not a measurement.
{"title": "The residual resistivity of Pd2Si (Fe2P type) with vacancies on sites of Si, 5.8 for each 100 of all its sites, which is 17% of its Si sites", "composition, at.%": {"Si": 29.2, "Pd": 70.8}, "the perfect crystal": "Pd2Si (Fe2P type), P-62m (189)", "series": ["The residual resistivity of Pd2Si (Fe2P type) with vacancies on sites of Si", "The residual resistivity of Pd2Si (Fe2P type) with defects, about 6 for each 100 of all the crystal's sites", "The residual resistivity of silicides with vacancies on sites of Si, about 6 for each 100 of all the crystal's sites"], "method": "The Kubo–Greenwood formula, summed by our own script on the levels and velocities of plane-wave PAW DFT in VASP 6.6.1, in r²SCAN, PBEsol and LDA, all on structures that PBEsol relaxed at 400 eV on 2×2×2 k-points. Each method has one self-consistent run on each cell, on 8 other inequivalent k-points, at 400 eV, with a Gaussian smearing of 0.1 eV and the PBE PAW datasets Si and Pd. These cells have no spin, since PBEsol, begun with parallel moments, had kept none over 0.15 μB by the end of its relaxation, though its iterations can lose weak ones. A periodic cell conducts perfectly by itself, so each one's conductivity, as a mean over directions, was summed with an added scattering rate η of 0.1 to 0.5 eV (a Lorentzian's half width), and fitted to 1/(ρ + aη) + cη. The result is the cells' mean ρ, and the extrapolation is our own. The atoms are at rest, so it leaves out phonons, as well as grain boundaries, surfaces, spin–orbit coupling and localisation beyond the cell.", "structures found by": "Three supercells of different shapes each had 63 Si and 126 Pd sites. In each, 11 random Si atoms were taken out. Each cell was shaken and relaxed on the learned potential PET-MAD, and PBEsol then relaxed its atoms and its cell. The disorder is frozen in, and wasn't annealed. We didn't calculate whether the crystal would hold so much, or would hold it in this form, so a real film may instead have other defects, clusters or a second phase.", "our tests": "We compared about 680 of our results with about 3 defects for each 100 sites, in PBEsol, with the dilute limit by another method and program, which they needn't match exactly. In hosts with ample carriers, about 530 defects with no spin gave a median of 0.99 times that limit, with four fifths between 0.78 and 1.22 times, and all between 0.3 and 2.5. Another 70 weak scatterers, whose limit is under 5 µΩ·cm, gave 0.8 to 2.3 times, and 34 that were run with spin 0.2 to 1.9. In semimetals and other hosts with few carriers, 46 gave 0.1 to 3.3 times. That leaves out the cases that we call unresolved and ten whose guests lay in another place, and no larger amount was compared. The functionals share these errors, so their spread is no bound on them.", "lab check": "This method narrowly passed its lab check on crystals. r²SCAN (or PBEsol, for three with moments) was off by a factor of 1.32 on average, where our limit for passing is 1.35, against the measured residual resistivities of 21 crystals with 2 to 26% of vacancies or solutes. It gave 0.6 to 1.3 times the measured value, but 3.5 times for one nitride whose perfect crystal is unstable. It put in the right order all ten pairs that differ only in amount, and whose measured values differ by over 20%. None had interstitials or exchanged atoms, and none was of NiAl, TiN, Ru, Mo, Rh or Ir.", "doubts": ["Some of these results are doubtful; see the notes after them."], "results": {"r²SCAN": {"the residual resistivity, in µΩ·cm": 72.7, "the same from each cell alone, µΩ·cm": [70.6, 74.0, 73.6], "the same from η of 0.2 to 0.6 eV, µΩ·cm": 75.2, "the same for the perfect crystal, which should give zero, µΩ·cm": 3.5, "states at the Fermi level, per eV and atom": 0.33, "the perfect crystal's states there": 0.18}, "PBEsol": {"the residual resistivity, in µΩ·cm": 72.2, "the same from each cell alone, µΩ·cm": [70.1, 72.3, 74.2], "the same from η of 0.2 to 0.6 eV, µΩ·cm": 74.8, "the same for the perfect crystal, which should give zero, µΩ·cm": 4.0, "states at the Fermi level, per eV and atom": 0.36, "the perfect crystal's states there": 0.19}, "LDA": {"the residual resistivity, in µΩ·cm": 71.8, "the same from each cell alone, µΩ·cm": [69.8, 72.0, 73.5], "the same from η of 0.2 to 0.6 eV, µΩ·cm": 74.3, "the same for the perfect crystal, which should give zero, µΩ·cm": 4.0, "states at the Fermi level, per eV and atom": 0.36, "the perfect crystal's states there": 0.19}}, "the methods' range, as % of their mean": 1, "the resistivity over the number of defects for each 100 of all the sites, µΩ·cm": {"r²SCAN": 12, "PBEsol": 12, "LDA": 12}, "each element's rough share of the states at the Fermi level within the atoms' spheres, in r²SCAN, %": {"Si": 11, "Pd": 89}, "the relaxed cells, in PBEsol": {"density, g/cm³": 9.7, "the perfect crystal's density, g/cm³": 9.61, "swelling over the perfect crystal with as many sites, % by volume (unsure by 0.5 points or more)": -2.9, "the largest principal strain of any cell against the perfect crystal, at equal volumes, % (unsure by up to 2 points)": 3.3, "rms move of the atoms from their sites, Å": 0.25, "shortest and typical distance from an atom of the first element to the nearest of the second, Å": {"Si–Si": [3.05, 3.52], "Si–Pd": [2.3, 2.38], "Pd–Pd": [2.57, 2.75]}}, "the first cell": {"vectors, Å": [[-0.067, -10.956, 6.962], [-9.509, 5.426, 6.973], [-9.546, -5.528, -10.43]], "atoms, Å": [["Si", -12.72, -7.24, 0.16], ["Si", -9.55, -9.13, -0.18], ["Si", -12.79, -7.32, 3.31], ["Si", -9.48, -9.11, 3.41], ["Si", -12.53, -0.16, -1.82], ["Si", -15.81, -2.0, 0.04], ["Si", -6.37, -7.39, -3.59], ["Si", -12.71, -3.73, 3.69], ["Si", -6.32, -11.0, -1.73], ["Si", -6.34, -7.4, 0.21], ["Si", -3.36, -9.14, 3.36], ["Si", -6.39, -11.02, 5.1], ["Si", -6.39, -3.69, -6.89], ["Si", -9.58, -1.82, -3.91], ["Si", -6.38, -3.63, -3.8], ["Si", -9.54, -5.22, -1.86], ["Si", -6.47, -3.55, -0.08], ["Si", -9.57, -5.4, 1.61], ["Si", -9.55, -1.9, 3.36], ["Si", -6.35, -3.8, 3.57], ["Si", -9.44, -5.59, 5.24], ["Si", -9.61, -1.87, 6.99], ["Si", -6.39, -3.73, 7.01], ["Si", -9.66, -5.49, 8.72], ["Si", -9.56, -1.86, 10.48], ["Si", -15.93, -9.22, 0.26], ["Si", -9.61, -5.61, 12.28], ["Si", -12.71, -7.33, 6.94], ["Si", -9.49, -9.33, 6.95], ["Si", -12.61, -0.18, 1.65], ["Si", -3.21, -1.81, -3.4], ["Si", -9.53, 1.76, 3.45], ["Si", -12.76, 0.06, 5.27], ["Si", -9.67, 1.78, 7.08], ["Si", -3.28, -5.48, 1.7], ["Si", -3.18, -1.8, 3.54], ["Si", -9.59, -9.2, -6.86], ["Si", -3.28, -5.59, 5.26], ["Si", -12.75, -7.36, -3.61], ["Si", -9.57, -9.15, -3.36], ["Si", -12.78, -11.07, -1.54], ["Si", -6.37, -7.41, 6.96], ["Si", -3.23, -9.25, 7.1], ["Si", -6.28, -0.16, 1.77], ["Si", -6.38, -7.37, 10.41], ["Si", -6.41, 0.04, 5.3], ["Si", -15.87, -1.91, -3.27], ["Si", -12.71, -3.65, -3.58], ["Si", -15.86, -5.66, -1.55], ["Si", -9.6, -12.83, -3.18], ["Si", -15.98, -9.21, 3.38], ["Si", -9.71, -5.53, -8.53], ["Pd", -8.05, -11.06, -0.12], ["Pd", -15.11, -6.96, 0.35], ["Pd", -11.97, -9.5, 0.07], ["Pd", -10.14, -10.76, 1.66], ["Pd", -13.99, -8.95, 1.83], ["Pd", -10.7, -7.6, 1.64], ["Pd", -8.0, -10.98, 3.33], ["Pd", -15.15, -6.95, 3.26], ["Pd", -11.87, -9.49, 3.44], ["Pd", -10.15, -11.04, 5.05], ["Pd", -13.98, -8.75, 5.21], ["Pd", -10.59, -7.79, 5.22], ["Pd", -11.24, -5.24, -0.15], ["Pd", -8.73, -6.94, -6.85], ["Pd", -14.93, -4.17, 0.06], ["Pd", -13.2, -5.4, 1.75], ["Pd", -7.69, -8.85, -5.17], ["Pd", -13.84, -2.3, 1.72], ["Pd", -11.15, -5.6, 3.56], ["Pd", -8.7, -6.91, -3.42], ["Pd", -15.05, -4.2, 3.35], ["Pd", -13.41, -5.7, 5.16], ["Pd", -7.46, -8.76, -1.74], ["Pd", -4.67, -7.71, -1.75], ["Pd", -11.23, -5.47, 6.85], ["Pd", -8.67, -6.79, -0.2], ["Pd", -5.54, -9.66, 0.16], ["Pd", -3.76, -10.94, 1.73], ["Pd", -7.86, -8.84, 1.53], ["Pd", -4.35, -7.71, 1.63], ["Pd", -11.24, -5.54, 10.52], ["Pd", -8.51, -6.92, 3.39], ["Pd", -5.75, -9.38, 3.3], ["Pd", -3.95, -10.81, 5.12], ["Pd", -7.72, -8.9, 5.27], ["Pd", -4.4, -7.84, 5.29], ["Pd", -14.28, -0.12, -0.11], ["Pd", -11.94, -12.35, 0.23], ["Pd", -8.79, -4.08, -6.85], ["Pd", -6.95, -5.63, -5.31], ["Pd", -10.98, -3.36, -5.27], ["Pd", -7.71, -13.09, 1.62], ["Pd", -14.36, -0.11, 3.42], ["Pd", -11.95, -1.28, -3.88], ["Pd", -8.75, -4.13, -3.89], ["Pd", -7.07, -5.15, -1.86], ["Pd", -10.76, -3.09, -2.14], ["Pd", -7.53, -2.28, -2.0], ["Pd", -4.95, -5.47, -0.07], ["Pd", -11.63, -1.59, -0.03], ["Pd", -8.94, -3.67, -0.05], ["Pd", -7.09, -5.32, 1.57], ["Pd", -10.97, -3.36, 1.9], ["Pd", -7.45, -2.29, 1.83], ["Pd", -4.99, -5.76, 3.48], ["Pd", -11.89, -1.45, 3.61], ["Pd", -8.69, -4.13, 3.46], ["Pd", -7.01, -5.5, 5.33], ["Pd", -10.65, -3.3, 5.18], ["Pd", -7.73, -2.21, 5.26], ["Pd", -4.87, -5.58, 7.07], ["Pd", -11.95, -1.53, 6.86], ["Pd", -8.73, -4.08, 7.04], ["Pd", -7.01, -5.43, 8.81], ["Pd", -10.8, -3.3, 8.74], ["Pd", -7.55, -2.26, 8.84], ["Pd", -14.4, -11.08, 0.2], ["Pd", -2.4, -6.94, 3.51], ["Pd", -8.75, -4.12, 10.55], ["Pd", -16.66, -11.18, 1.86], ["Pd", -1.4, -8.84, 5.31], ["Pd", -17.46, -7.72, 1.9], ["Pd", -7.99, -0.32, -0.04], ["Pd", -5.56, -12.39, 0.12], ["Pd", -11.86, -9.61, 6.87], ["Pd", -10.14, -0.02, 1.75], ["Pd", -13.86, 2.04, 1.66], ["Pd", -10.92, -7.67, 8.68], ["Pd", -8.03, -0.09, 3.53], ["Pd", -5.57, -12.3, 3.2], ["Pd", -11.9, 1.39, 3.46], ["Pd", -10.22, 0.11, 5.32], ["Pd", -4.66, -3.31, -1.93], ["Pd", -10.64, 3.13, 5.2], ["Pd", -8.06, -0.04, 7.1], ["Pd", -5.31, -1.47, -0.03], ["Pd", -2.6, -3.8, 0.02], ["Pd", -10.3, -0.02, 8.73], ["Pd", -4.64, -3.4, 1.85], ["Pd", -1.28, -2.23, 1.89], ["Pd", -17.57, -5.59, 0.14], ["Pd", -5.51, -1.5, 3.66], ["Pd", -2.45, -4.08, 3.54], ["Pd", -10.27, -11.05, -5.12], ["Pd", -4.54, -3.48, 5.27], ["Pd", -10.75, -7.84, -5.12], ["Pd", -8.07, -10.98, -3.39], ["Pd", -5.59, -1.52, 6.93], ["Pd", -12.0, -9.6, -3.36], ["Pd", -10.29, -10.97, -1.67], ["Pd", -14.17, -8.88, -1.59], ["Pd", -10.88, -7.62, -1.71], ["Pd", -1.78, -0.22, 0.02], ["Pd", -8.69, -6.99, 7.09], ["Pd", -5.6, -9.63, 7.01], ["Pd", -3.77, 0.01, 1.91], ["Pd", -7.71, -8.99, 8.69], ["Pd", -4.49, -7.73, 8.77], ["Pd", -11.17, -5.59, -6.66], ["Pd", -8.73, -6.98, 10.38], ["Pd", -5.53, 1.37, 3.5], ["Pd", -13.43, -5.47, -5.13], ["Pd", -7.62, 2.16, 5.29], ["Pd", -14.2, -2.29, -5.1], ["Pd", -11.2, -5.54, -3.57], ["Pd", -18.27, -1.58, -3.3], ["Pd", -15.09, -4.17, -3.29], ["Pd", -13.37, -5.88, -1.74], ["Pd", -17.14, -3.43, -1.57], ["Pd", -13.74, -2.33, -1.76], ["Pd", -14.45, -11.01, 3.58], ["Pd", -11.94, -12.49, -3.37], ["Pd", -18.39, -9.67, 3.62], ["Pd", -16.58, -0.07, -1.64], ["Pd", -11.05, -14.36, -1.57], ["Pd", -7.48, -13.31, -1.75]]}, "notes_on_the_results": {"doubts": ["In our other runs, in r²SCAN, this crystal distorted easily beside a defect, so part of the value may come from the host's own distortion.", "In the relaxation up to 8 of a cell's atoms on sites moved by over 0.6 Å, so many of its defects may have changed their form, and the name says only how they began.", "A cell changed its shape by 3%, which a film's surroundings might not allow."]}, "run_times": ["relaxations with the learned potential PET-MAD, and not DFT, 4 runs (178 to 189 atoms): 47 to 125 s each on 4 vCPUs (AMD EPYC).", "PBEsol test for moments, in VASP, 4 runs (178 to 189 atoms): 936 to 1,861 s each on 32 vCPUs (AMD EPYC).", "PBEsol relaxation, in VASP, 5 runs (178 to 189 atoms): 783 to 5,426 s each on 32 vCPUs (AMD EPYC, Intel Xeon).", "r²SCAN single point with optical matrix elements, in VASP, 6 runs (178 to 189 atoms): 1,469 to 3,162 s each on 32 vCPUs (AMD EPYC).", "PBEsol single point with optical matrix elements, in VASP, 6 runs (178 to 189 atoms): 1,007 to 2,107 s each on 32 vCPUs (AMD EPYC).", "LDA single point with optical matrix elements, in VASP, 6 runs (178 to 189 atoms): 772 to 1,830 s each on 32 vCPUs (AMD EPYC, Intel Xeon)."]}